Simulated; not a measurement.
{"formula": "Ti2VB4", "space_group": "Immm", "property": "plasma frequency and Fermi velocity", "method": {"name": "r²SCAN", "program": "The DFT code and BoltzTraP2 26.3.1", "known_error": "In our tests on 28 metals, its plasma frequencies missed the measured ones by 13% in the median and were mostly too high, most of all in the magnets Fe and FeSn, at 1.7 and 2.6 times the measured."}, "notes": ["BoltzTraP2 interpolated the bands from 1296 irreducible k-points. The sums over the Fermi surface are at 300 K, without spin–orbit coupling. The plasma frequency is Drude's, unscreened. All electrons are taken to have one mean free path λ, which isn't calculated. Correlations that make electrons heavier are left out."], "structure": {"cell": {"a": 3.01, "b": 3.175, "c": 13.603}, "sites": [["Ti", "4i", 0, 0, 0.1848], ["V", "2b", 0, 0.5, 0.5], ["B", "4i", 0, 0, 0.3701], ["B", "4j", 0.5, 0, 0.4365]], "relaxed_in": "r²SCAN", "starting_structure": "a calculated one from the Open Quantum Materials Database"}, "values": {"plasma_frequency_eV": 3.76, "rms_fermi_velocity_1e5_m_per_s": 3.71, "resistivity_times_mean_free_path_1e-16_ohm_m2": 14.0, "lowest_plasma_frequency_eV": 3.11, "highest_plasma_frequency_eV": 4.06, "resistivity_times_mean_free_path_along_best_axis_1e-16_ohm_m2": 12.2, "resistivity_times_mean_free_path_along_worst_axis_1e-16_ohm_m2": 17.9}, "ground_state": {"method": "r²SCAN", "program": "dft", "energy_above_hull_meV_per_atom": 101, "magnetic_order": "none"}, "notes_on_the_results": {"notes": ["The plasma frequency is 4.06 eV along b, 4.03 along a and 3.11 along c, with a root mean square of 3.76. On their own k-mesh, these sums have 0.37 states per eV and atom at the Fermi level.", "The resistivity times λ is 12.2 × 10⁻¹⁶ Ω m² along a, 13.1 along b and 17.9 along c, with a harmonic mean of 14.0."]}, "run_times": {"this_property": ["r²SCAN single point with band energies, 3 runs (7 atoms, 675 k-points): from 10 s (bands at 192 k-points) to 12 s (bands at 320 k-points) on 4 vCPUs (AMD EPYC), summing to 32 s.", "r²SCAN single point with band energies, 2 runs (7 atoms, 675 k-points): 5 s (bands at 507 k-points) and 8 s (bands at 1,296 k-points) on 16 vCPUs (AMD EPYC).", "BoltzTraP2, band interpolation and Boltzmann transport, 3 runs (7 atoms): from 4 s (4 bands, 192 irreducible k-points) to 12 s (5 bands, 1,296 irreducible k-points) on 4 vCPUs (AMD EPYC), summing to 21 s.", "Together these used 7.0 vCPU-minutes."]}}